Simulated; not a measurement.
{"formula": "Sc6Sn2BiTe3", "space_group": "C2/m", "property": "orbital make-up of the electronic states", "method": {"name": "r²SCAN+rVV10, with Löwdin's projections of the states", "program": "our DFT code", "known_error": "In our tests on 61 crystals, our DFT code and VASP agreed within 0.05 eV on a centre and 1 point on a share nine times in ten, but another choice of orbitals often changes a share by 10 to 60% of itself, and typically moves a centre by 0.1 eV, or by 0.3 for an early metal's d and 0.7 for a metal's p."}, "notes": ["Our DFT code projects the states on free atoms' orbitals, made orthogonal by Löwdin's method, and our own script averages over energy, so counts and shares are approximate.", "A shell's centre is the mean energy of the middle 80% of its filled states, over all its element's atoms, and its marks are the means around their 10% and 90% points. Its count includes its share of the bonds, so a formally empty shell has one too.", "Energies are from the Fermi level, and states are counted down to −17 eV. A shell may have gaps between its marks, so its centre is a mean and needn't be a level. Weight in a distant band can pull a mark far out, and the centre too.", "Densities of states are of both spins, and are converged to about 5%, except beside narrow peaks and in dips. Those at the Fermi level are averaged over about 0.1 eV, so beside a steep edge they take in its tail.", "The rest of the states lies in shells that aren't named, such as most elements' outer s, or in no orbital, as between the atoms. Most metals' empty p shells aren't projected on, so their neighbours' counts and shares take in part of that weight.", "The d shell of Sc is wide enough to take in part of the neighbours' states, so its weight in the filled states and at the Fermi level can be too high.", "These states are calculated without spin–orbit coupling, which would split Bi 6p, Sn 5p and Te 5p."], "structure": {"cell": {"a": 18.202, "b": 4.161, "c": 8.354, "beta": 103.47}, "sites": [["Sc", "4i", 0.1673, 0, 0.0957], ["Sc", "4i", 0.1698, 0, 0.5767], ["Sc", "4i", 0.4945, 0, 0.7491], ["Sn", "4i", 0.3328, 0, 0.6655], ["Bi", "2a", 0, 0, 0], ["Te", "2c", 0, 0, 0.5], ["Te", "4i", 0.3352, 0, 0.1659]], "relaxed_in": "r²SCAN+rVV10", "starting_structure": "a calculated one from the Alexandria database"}, "values": {"filled_shells": {"Sc 3d": {"electrons_per_atom": 1.8, "centre_eV": -2.42, "lower_mark_eV": -6.4, "upper_mark_eV": -0.6}, "Sn 5s": {"electrons_per_atom": 1.5, "centre_eV": -7.58, "lower_mark_eV": -8.3, "upper_mark_eV": -5.7}, "Sn 5p": {"electrons_per_atom": 3.4, "centre_eV": -1.97, "lower_mark_eV": -4.3, "upper_mark_eV": -0.9}, "Bi 6s": {"electrons_per_atom": 1.7, "centre_eV": -11.45, "lower_mark_eV": -11.7, "upper_mark_eV": -10.4}, "Bi 6p": {"electrons_per_atom": 4.0, "centre_eV": -2.85, "lower_mark_eV": -4.8, "upper_mark_eV": -1.6}, "Te 5s": {"electrons_per_atom": 1.7, "centre_eV": -12.49, "lower_mark_eV": -12.9, "upper_mark_eV": -11.5}, "Te 5p": {"electrons_per_atom": 4.7, "centre_eV": -4.15, "lower_mark_eV": -5.4, "upper_mark_eV": -2.6}}, "states_at_the_fermi_level_per_eV_per_atom": 0.25, "mean_states_per_eV_per_atom_in_ranges_from_the_fermi_level": {"−1.5 to 0 eV": 0.38, "−0.3 to 0 eV": 0.21, "0 to 0.3 eV": 0.36, "0 to 1.5 eV": 1.06}, "shares_at_the_fermi_level_percent": {"Sc 3d": 80, "Sn 5p": 6, "Te 5p": 5, "Bi 6p": 2, "the rest": 6}, "states_at_the_fermi_level_per_eV_per_atom_of_its_element": {"Sc 3d": 0.4, "Sn 5s": 0.001, "Sn 5p": 0.098, "Bi 6s": 0.002, "Bi 6p": 0.068, "Te 5s": 0.002, "Te 5p": 0.049}}, "ground_state": {"method": "r²SCAN+rVV10", "program": "our DFT code", "energy_above_hull_meV_per_atom": 27, "magnetic_order": "none"}, "notes_on_the_results": {"notes": ["Within 1.5 eV of the Fermi level the density of states, per eV and atom and averaged over about 0.1 eV, is highest (2.61) at the upper end of that range. Within 1.5 eV of the Fermi level it is lowest (0.17) at −0.40 eV."]}, "run_times": {"this_property": ["Our DFT code, r²SCAN+rVV10 single point with density of states (12 atoms, 405 k-points, 2,048-point k-mesh for the density of states): 2.0 min on 16 vCPUs (AMD EPYC)."]}}